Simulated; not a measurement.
{"formula": "Ca2CrAsO6", "space_group": "P2_1/m", "property": "electronic permittivity and Born charges", "method": {"name": "HSE06 perturbation theory, with the ions held, on the structure from r²SCAN+U (U = 1 eV on Cr), in its magnetic order", "program": "dft", "known_error": "In our tests of HSE06 on 15 magnetic insulators, beside four in which it gave no value or didn't finish, the electronic permittivity was typically 6% from the measured one, and no crystal's mean error was much over 10%, except in two compounds of Eu, whose values were 20 and 51% too high."}, "notes": ["The indices and the reflectance, at normal incidence, hold well below the gap and above the vibrations, and the polarisability is by Clausius and Mossotti's relation. A single permittivity is a mean over directions, and the single index and the reflectance follow from the mean electronic permittivity. The principal indices are listed lowest first, and the birefringence is their spread.", "Tensors have x along a and y in the plane of a and b, and a Born tensor is that of the atom at its site's listed position, with a row for each direction of the field. An element's sites are numbered in the structure's order.", "The structure's stability wasn't tested in HSE06.", "The remaining notes are on the crystal's structure and ground state.", "In our tests on oxides, the gap in r²SCAN with a U missed measured ones by 0.5 eV on average, and was about as often too wide as too narrow.", "r²SCAN+U can choose the wrong magnetic order, or give one to a crystal that really has none."], "values": {"electronic_permittivity": 4.21, "refractive_index": 2.05, "principal_refractive_indices": [2.033, 2.035, 2.09], "birefringence": 0.056, "reflectance_below_the_gap": 0.119, "electronic_polarisability_Å3_per_formula_unit": 13.1, "electronic_permittivity_tensor": [[4.14, 0, 0], [0, 4.37, 0], [0, 0, 4.14]], "born_charges_e": [{"site": "Ca1", "mean": 2.46, "tensor": [[2.53, 0, 0.14], [0, 2.42, 0], [0.14, 0, 2.42]]}, {"site": "Ca2", "mean": 2.47, "tensor": [[2.48, 0, -0.1], [0, 2.44, 0], [-0.14, 0, 2.49]]}, {"site": "Cr", "mean": 3.68, "tensor": [[3.49, 0.28, -0.26], [-0.36, 4.04, 0.09], [0.19, 0.05, 3.5]]}, {"site": "As", "mean": 5.25, "tensor": [[5.0, -0.39, 0.39], [0.55, 5.74, 0.12], [-0.33, 0.05, 5.02]]}, {"site": "O1", "mean": -2.41, "tensor": [[-1.81, 0, 0.01], [0, -3.78, 0], [0.09, 0, -1.63]]}, {"site": "O2", "mean": -2.47, "tensor": [[-1.76, 0, -0.03], [0, -4.0, 0], [-0.09, 0, -1.64]]}, {"site": "O3", "mean": -2.24, "tensor": [[-2.5, -0.01, 0.73], [-0.03, -1.71, 0.05], [0.83, 0.05, -2.52]]}, {"site": "O4", "mean": -2.25, "tensor": [[-2.46, 0.05, -0.81], [-0.02, -1.72, 0.03], [-0.76, 0.06, -2.56]]}]}, "structure": {"cell": {"a": 5.267, "b": 7.567, "c": 5.312, "beta": 90.02}, "sites": [["Ca", "2e", 0.0127, 0.25, 0.4541], ["Ca", "2e", 0.5003, 0.25, 0.9637], ["Cr", "2a", 0, 0, 0], ["As", "2d", 0.5, 0, 0.5], ["O", "2e", 0.5788, 0.25, 0.5156], ["O", "2e", 0.9373, 0.25, 0.0132], ["O", "4f", 0.2233, 0.0368, 0.6945], ["O", "4f", 0.3082, 0.0366, 0.2222]], "relaxed_in": "r²SCAN+U (U = 1 eV on Cr)", "starting_structure": "a guess, made by putting other elements into a known structure and scaling its cell"}, "ground_state": {"method": "r²SCAN+U", "program": "dft", "energy_above_hull_meV_per_atom": 108, "magnetic_order": "antiferromagnetic"}, "run_times": {"this_property": ["HSE06 single point (20 atoms, 24 k-points, spin-polarised): 51 s on 16 vCPUs (Intel Xeon).", "HSE06 DFPT permittivity and Born charges with their ground state (20 atoms, 24 k-points, further k-points of its own for the field's response, spin-polarised): 7.2 min on 32 vCPUs (Intel Xeon).", "Together these used 4.1 vCPU-hours."]}}